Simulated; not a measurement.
{"material": "amorphous SiO₂/largely crystalline HfO₂ with an oxide layer of 75% Ba and 25% Lu", "family": "dipole layers between amorphous silica and largely crystalline hafnia", "design": {"dopant": "Ba", "codopant": "Lu", "share": 25}, "added_cations_1e14_per_cm2": {"Ba": 5.44, "Lu": 1.81}, "method": "Learned potentials made this structure. NEP89 quenched the two films, and PET-MAD relaxed them, and then, with every mass set to 25 u, melted the middle of the stack at 5000 K, held it at 3200 K for 4.5 ps, cooled it to 1400 K in 9 ps and then to 100 K, and relaxed it. r²SCAN at 500 eV (PAW, Γ point, dipole correction) then relaxed it for up to 12 steps, towards 0.12 eV/Å. Atoms tagged 0 stayed where the potentials put them, and those tagged 2 moved as one body. The undoped stacks' and crystalline oxides' values were calculated beforehand in the DFT code, with the same PAW files. A threshold shift is the vacuum step of a blank, which is the same stack with a layer of HfO₂, less this stack's.", "check_against_measurements": "This method missed its check: for six elements, differences between mean shifts were 0.32 V off, where 0.25 was allowed and predicting no change gives 0.44. That supports a large change's direction, and not its size. The other quantities are unchecked. No measured shift was compared for Ba. No measured shift was compared for Lu.", "limits": "There is no silicon channel, gate metal or fixed charge, and the layer was put at the interface by hand. The potentials have no explicit long-range electrostatics. PET-MAD's energies favour large dipoles more than r²SCAN's do, so it probably exaggerates differences between layers. The slab's free faces can set its gap. The melt's height is fixed by an assumed volume for each oxide, which the added thickness mostly repeats.", "note": "This is one small glass. Its step scatters from glass to glass by 0.6 to 1.2 V, depending on the layer, so only the mean of many is a prediction. A state's shares are as the DFT code divides it among the atoms, and another division would give other shares.", "zero_of_the_shifts": "The blank only adds HfO₂ to HfO₂, which should shift nothing, yet its vacuum step lies 0.26 ± 0.05 V from that of the stack with no layer, for an unknown cause. So the zero of these shifts is unsure by about that much, and those from the blank were mostly more negative than the measured ones.", "threshold_shift_of_all_cells_V": {"mean": -1.091, "standard_error": 0.083, "cells": 128, "mean_from_the_stack_with_no_layer": -0.827}, "r2SCAN": {"vacuum_step_hafnia_less_silica_eV": -1.444, "slab_gap_eV": 3.335, "highest_filled_state_shares": {"O": 0.95, "Si": 0.03, "Hf": 0.0, "Ba": 0.02, "Lu": 0.0}, "lowest_empty_state_shares": {"O": 0.39, "Si": 0.0, "Hf": 0.61, "Ba": 0.0, "Lu": 0.0}, "threshold_shift_V": 0.478, "largest_force_left_eV_per_angstrom": 0.078, "dopants": {"Ba": {"effective_coordination_number": 5.86, "oxygen_bond_angstrom": 2.723, "share_of_its_oxygens_on_Si": 0.57, "share_of_its_oxygens_on_Hf": 0.5}, "Lu": {"effective_coordination_number": 4.99, "oxygen_bond_angstrom": 2.166, "share_of_its_oxygens_on_Si": 0.55, "share_of_its_oxygens_on_Hf": 0.55}}, "Si_O_Si_bridges": 42, "oxygens_on_one_Si": 12, "O_O_bonds": 0}, "HSE06_on_that_structure": {"vacuum_step_hafnia_less_silica_eV": -1.591, "slab_gap_eV": 4.363}, "structure_from_the_learned_potentials": {"cell_angstrom": [10.5, 10.5, 29.0], "elements": "O Si Si Si O O O Si O O O O O O O Si O O Si Si O O Si O O Si O O Si O Si O Si O Si O O O Si O O O O O Si Si O O O Si O O O O Si O O Si O O O O O Si O Si O Si Si Si O O O O Hf O O O Hf Hf O Hf O Hf Hf O O Hf O O O O Hf O O O O Hf Hf O O O Hf O O Hf O O O O Hf O Hf Hf O O Hf Hf Hf O O O O O O O O O Hf O O Hf Hf Hf Hf O O O O Hf O O O O Ba Ba O Ba O Lu Lu Ba O Ba O O O O O Ba O", "tags": "00010101100101010011101101110001011110000001000010010101011110101100010112121211111222221212111212222222112122211212121121221211112122121122211111111111111111111", "positions_angstrom": [[7.743, 0.365, 5.397], [9.655, 6.299, 8.016], [7.18, 1.645, 6.272], [9.122, 7.338, 11.02], [1.966, 5.513, 5.599], [2.736, 3.888, 9.552], [10.245, 7.582, 7.231], [2.562, 9.255, 10.17], [1.526, 10.462, 10.738], [6.762, 8.245, 5.203], [7.498, 1.3, 7.85], [9.572, 0.695, 10.021], [8.402, 5.485, 7.365], [6.387, 9.634, 12.563], [0.429, 5.288, 7.938], [8.591, 1.68, 13.713], [3.124, 0.401, 6.624], [3.268, 7.054, 7.362], [1.492, 6.745, 11.857], [1.956, 3.704, 10.942], [8.056, 6.613, 11.939], [9.973, 4.476, 5.646], [4.971, 6.13, 10.966], [5.146, 7.48, 11.878], [5.882, 6.712, 7.19], [0.964, 7.515, 14.75], [8.941, 8.936, 11.156], [7.161, 10.329, 9.985], [1.796, 0.036, 7.494], [5.55, 1.588, 6.073], [4.544, 6.226, 7.948], [10.466, 7.172, 11.874], [3.195, 3.532, 8.04], [9.259, 6.762, 9.512], [3.934, 4.016, 12.981], [9.997, 1.404, 14.508], [2.016, 7.377, 16.035], [1.057, 1.199, 8.388], [6.973, 10.341, 8.399], [4.412, 6.795, 5.063], [4.245, 4.676, 7.566], [9.366, 8.758, 5.212], [4.045, 2.17, 8.149], [6.147, 5.114, 10.686], [7.913, 9.271, 5.792], [8.308, 4.665, 5.968], [7.144, 5.593, 5.164], [2.264, 9.379, 8.539], [2.852, 3.038, 12.156], [2.872, 6.86, 5.784], [5.365, 10.351, 8.041], [4.439, 6.59, 9.51], [7.734, 9.245, 7.441], [4.007, 9.63, 10.839], [6.051, 6.814, 5.578], [0.816, 2.542, 10.717], [7.751, 3.126, 5.942], [8.457, 10.447, 10.963], [6.609, 5.366, 14.212], [2.186, 7.779, 10.784], [1.924, 7.096, 13.411], [1.903, 3.441, 7.028], [10.213, 6.532, 14.863], [0.908, 4.65, 6.505], [1.41, 5.165, 11.413], [4.945, 9.111, 12.176], [0.64, 10.018, 6.522], [0.274, 8.526, 6.031], [4.538, 0.976, 7.191], [0.609, 1.117, 9.947], [1.712, 7.989, 5.394], [8.549, 0.794, 12.337], [9.106, 3.664, 19.118], [2.186, 5.719, 22.115], [10.401, 2.239, 19.748], [10.159, 2.224, 21.909], [5.891, 9.457, 18.199], [2.187, 9.22, 22.118], [4.838, 2.132, 19.732], [4.628, 5.524, 19.821], [5.013, 2.752, 15.856], [10.101, 5.542, 19.644], [3.123, 9.017, 18.582], [3.653, 9.218, 23.516], [6.317, 0.476, 22.414], [7.432, 2.227, 22.116], [4.904, 5.725, 21.932], [6.317, 7.473, 22.414], [3.564, 0.541, 20.162], [4.948, 0.472, 23.888], [8.468, 0.185, 16.898], [7.763, 3.976, 23.932], [10.048, 9.362, 19.79], [8.994, 0.719, 19.767], [7.251, 1.468, 14.616], [7.43, 9.225, 22.119], [0.826, 3.997, 20.306], [3.652, 2.218, 23.516], [8.909, 2.224, 23.496], [10.202, 7.474, 23.863], [7.761, 0.476, 23.931], [10.158, 5.723, 21.909], [3.652, 5.719, 23.514], [4.904, 9.224, 21.932], [8.264, 6.036, 18.881], [2.305, 0.429, 18.343], [2.504, 7.468, 23.932], [6.688, 7.72, 16.311], [2.505, 3.969, 23.932], [4.948, 7.47, 23.889], [1.073, 0.469, 22.397], [3.167, 6.373, 18.811], [1.752, 7.483, 18.056], [1.073, 3.969, 22.394], [6.127, 0.393, 20.323], [2.504, 0.468, 23.937], [7.259, 4.131, 18.437], [8.909, 5.723, 23.496], [6.511, 3.403, 14.918], [3.711, 3.778, 19.543], [10.203, 3.97, 23.864], [8.293, 8.794, 19.052], [10.2, 0.473, 23.864], [4.948, 3.972, 23.89], [5.791, 5.604, 18.156], [4.905, 2.226, 21.933], [0.806, 1.904, 18.002], [6.548, 2.162, 18.449], [4.699, 9.393, 19.85], [5.693, 7.493, 20.116], [2.187, 2.217, 22.118], [6.877, 7.487, 18.201], [1.072, 7.47, 22.394], [8.908, 9.223, 23.496], [7.466, 0.303, 18.542], [7.432, 5.724, 22.117], [3.915, 1.549, 17.977], [3.314, 4.456, 14.392], [7.763, 7.473, 23.931], [6.317, 3.974, 22.415], [10.158, 9.223, 21.909], [6.169, 4.006, 20.288], [0.956, 0.416, 20.223], [0.545, 5.8, 17.95], [10.024, 4.276, 15.739], [3.031, 3.72, 16.955], [8.479, 3.295, 13.43], [5.159, 0.213, 15.776], [3.98, 9.329, 13.497], [7.284, 4.739, 12.344], [10.478, 0.089, 16.195], [4.466, 6.842, 14.662], [0.394, 9.053, 14.678], [8.073, 8.104, 14.123], [7.687, 3.967, 16.51], [2.162, 0.377, 16.275], [0.551, 7.482, 20.065], [5.41, 3.349, 13.034], [0.566, 9.326, 18.031], [2.009, 0.472, 13.429], [3.931, 5.362, 12.0]]}, "structure_after_r2SCAN": {"cell_angstrom": [10.5, 10.5, 29.0], "elements": "O Si Si Si O O O Si O O O O O O O Si O O Si Si O O Si O O Si O O Si O Si O Si O Si O O O Si O O O O O Si Si O O O Si O O O O Si O O Si O O O O O Si O Si O Si Si Si O O O O Hf O O O Hf Hf O Hf O Hf Hf O O Hf O O O O Hf O O O O Hf Hf O O O Hf O O Hf O O O O Hf O Hf Hf O O Hf Hf Hf O O O O O O O O O Hf O O Hf Hf Hf Hf O O O O Hf O O O O Ba Ba O Ba O Lu Lu Ba O Ba O O O O O Ba O", "tags": "00010101100101010011101101110001011110000001000010010101011110101100010112121211111222221212111212222222112122211212121121221211112122121122211111111111111111111", "positions_angstrom": [[7.743, 0.365, 5.397], [9.655, 6.299, 8.016], [7.18, 1.645, 6.272], [9.094, 7.228, 11.004], [1.966, 5.513, 5.599], [2.691, 3.863, 9.532], [10.245, 7.582, 7.231], [2.537, 9.195, 10.152], [1.496, 10.404, 10.715], [6.762, 8.245, 5.203], [7.498, 1.3, 7.85], [9.557, 0.547, 9.947], [8.402, 5.485, 7.365], [6.328, 9.574, 12.569], [0.429, 5.288, 7.938], [8.646, 1.53, 13.626], [3.124, 0.401, 6.624], [3.268, 7.054, 7.362], [1.459, 6.664, 11.749], [1.873, 3.627, 10.884], [8.09, 6.415, 11.905], [9.973, 4.476, 5.646], [4.958, 6.034, 10.93], [5.162, 7.36, 11.864], [5.882, 6.712, 7.19], [0.954, 7.338, 14.576], [8.78, 8.793, 11.077], [7.112, 10.338, 9.985], [1.796, 0.036, 7.494], [5.55, 1.588, 6.073], [4.544, 6.226, 7.948], [10.467, 7.199, 11.821], [3.195, 3.532, 8.04], [9.252, 6.693, 9.5], [3.903, 3.838, 12.874], [10.035, 1.271, 14.454], [1.978, 7.071, 15.847], [1.057, 1.199, 8.388], [6.973, 10.341, 8.399], [4.412, 6.795, 5.063], [4.245, 4.676, 7.566], [9.366, 8.758, 5.212], [4.045, 2.17, 8.149], [6.115, 5.025, 10.56], [7.913, 9.271, 5.792], [8.308, 4.665, 5.968], [7.144, 5.593, 5.164], [2.264, 9.379, 8.539], [2.78, 2.917, 12.048], [2.872, 6.86, 5.784], [5.365, 10.351, 8.041], [4.423, 6.583, 9.505], [7.734, 9.245, 7.441], [3.958, 9.535, 10.876], [6.051, 6.814, 5.578], [0.704, 2.496, 10.661], [7.751, 3.126, 5.942], [8.441, 10.333, 10.91], [6.591, 5.143, 14.013], [2.149, 7.693, 10.673], [1.954, 6.945, 13.281], [1.903, 3.441, 7.028], [10.173, 6.394, 14.65], [0.908, 4.65, 6.505], [1.312, 5.082, 11.35], [4.917, 8.978, 12.18], [0.64, 10.018, 6.522], [0.274, 8.526, 6.031], [4.538, 0.976, 7.191], [0.572, 1.049, 9.924], [1.712, 7.989, 5.394], [8.642, 0.587, 12.307], [9.124, 3.148, 18.913], [2.232, 5.187, 21.82], [10.417, 1.72, 19.476], [10.205, 1.692, 21.613], [5.898, 8.942, 17.905], [2.232, 8.688, 21.822], [4.909, 1.632, 19.435], [4.686, 5.01, 19.53], [5.088, 2.664, 15.83], [10.15, 5.002, 19.363], [3.135, 8.512, 18.35], [3.698, 8.686, 23.22], [6.362, -0.056, 22.118], [7.478, 1.695, 21.821], [4.95, 5.193, 21.636], [6.362, 6.941, 22.118], [3.634, 0.038, 19.866], [4.993, -0.06, 23.593], [8.409, -0.408, 16.532], [7.808, 3.444, 23.637], [10.083, 8.86, 19.506], [9.036, 0.192, 19.428], [7.282, 1.328, 14.473], [7.475, 8.693, 21.823], [0.887, 3.458, 20.008], [3.698, 1.686, 23.22], [8.955, 1.692, 23.201], [10.247, 6.942, 23.568], [7.807, -0.056, 23.636], [10.203, 5.191, 21.613], [3.697, 5.187, 23.218], [4.95, 8.692, 21.637], [8.335, 5.517, 18.612], [2.366, -0.067, 18.077], [2.55, 6.936, 23.636], [6.78, 7.212, 16.1], [2.55, 3.437, 23.636], [4.993, 6.938, 23.593], [1.118, -0.063, 22.101], [3.25, 5.852, 18.452], [1.771, 6.999, 17.845], [1.118, 3.437, 22.098], [6.184, -0.132, 20.029], [2.55, -0.064, 23.641], [7.321, 3.613, 18.132], [8.955, 5.191, 23.2], [6.519, 3.238, 14.763], [3.754, 3.273, 19.337], [10.248, 3.438, 23.569], [8.325, 8.283, 18.797], [10.245, -0.059, 23.568], [4.993, 3.44, 23.594], [5.858, 5.086, 17.887], [4.951, 1.694, 21.637], [0.768, 1.351, 17.713], [6.626, 1.629, 18.135], [4.746, 8.875, 19.564], [5.737, 6.974, 19.849], [2.233, 1.685, 21.822], [6.944, 6.953, 17.965], [1.117, 6.938, 22.098], [8.954, 8.691, 23.201], [7.489, -0.25, 18.233], [7.477, 5.192, 21.821], [3.943, 1.117, 17.71], [3.267, 4.223, 14.293], [7.808, 6.941, 23.635], [6.362, 3.442, 22.119], [10.203, 8.691, 21.613], [6.22, 3.479, 19.992], [1.002, -0.09, 19.952], [0.615, 5.267, 17.677], [10.158, 4.08, 15.321], [2.941, 3.359, 16.832], [8.562, 3.117, 13.243], [5.224, 0.045, 15.519], [3.96, 9.12, 13.504], [7.299, 4.523, 12.161], [10.482, -0.16, 16.06], [4.465, 6.612, 14.611], [0.418, 8.878, 14.501], [8.095, 7.988, 14.063], [7.874, 3.626, 16.25], [2.238, -0.033, 16.047], [0.603, 6.96, 19.775], [5.357, 3.12, 12.896], [0.583, 8.855, 17.765], [2.034, 0.258, 13.355], [3.93, 5.22, 11.939]]}, "run_times": ["melt and quench of 2 cells with the learned potential PET-MAD, 64 runs (161 atoms): 1,954 to 5,116 s each on 4 vCPUs (AMD EPYC, Intel Xeon).", "r²SCAN relaxation, 128 runs (161 atoms): 110 to 1,022 s each on 16 vCPUs (AMD EPYC, Intel Xeon).", "HSE06 single point, 4 runs (161 atoms): 421 to 685 s each on 16 vCPUs (AMD EPYC, Intel Xeon)."]}